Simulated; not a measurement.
{"formula": "Cu2ZnGeS4", "space_group": "I-42m", "property": "point defect", "of": {"defect": "Zn on Ge's site"}, "method": {"name": "r²SCAN supercell at one k-point, searched from several starting structures in PBEsol, corrected for its size, and set against HSE06's band edges", "program": "VASP 6.6.1, with our DFT code for the band edges and the permittivity, and pydefect 0.10.1 for the correction", "known_error": "This sort of defect wasn't checked systematically, but donors' levels deeper than 0.1 eV were 0.4 eV from measured ones on average, and anion vacancies' 0.6 eV; formation energies were 0.5 eV off for Schottky and Frenkel pairs, nearly all in halides, and a like calculation of neutral oxygen vacancies was 0.8 eV off."}, "notes": ["Charges from 0 to −2 were calculated, in a supercell of 48 atoms whose images lie 9.9 Å apart. There, at one mean-value k-point, away from Γ, VASP relaxed seven defect structures with PBEsol, and then, with r²SCAN, the best at each charge that the defect held. A relaxation stops, often at its first step in the second functional, once it is predicted to gain under 4 meV more in the first or 8 meV in the second, and that gain is counted. One that runs out of steps may have up to 50 meV left. The size correction (after Kumagai and Oba) uses a static permittivity of 10.0 to 10.7 by axis.", "The remaining notes are on the crystal's structure and ground state.", "r²SCAN puts Cu's and Ag's filled d levels too high, so such a compound's gap is typically 0.6 to 1.1 eV too narrow, and can close."], "caution": "Some of these results are doubtful; see the notes after them.", "structure": {"cell": {"a": 5.28, "c": 10.626}, "sites": [["Cu", "4d", 0, 0.5, 0.25], ["Zn", "2a", 0, 0, 0], ["Ge", "2b", 0, 0, 0.5], ["S", "8i", 0.2422, 0.2422, 0.373]], "relaxed_in": "r²SCAN", "starting_structure": "a calculated one from the Materials Project"}, "values": {"host_band_gap_eV": 1.64, "stable_charges": [0, -1, -2], "further_charges_may_be_stable": true, "transition_levels": [{"charges": "0/-1", "above_valence_band_eV": null, "below_conduction_band_eV": null}, {"charges": "-1/-2", "above_valence_band_eV": 1.06, "below_conduction_band_eV": 0.58}], "formation_energy_with_fermi_level_at_valence_band_top_eV": {"0": null, "-1": 1.91, "-2": 2.97}, "formation_energy_with_fermi_level_in_mid_gap_eV": 1.09, "growth_for_these_energies": {"favours_the_defect": "most", "chemical_potentials_from_elements_at_0_K_eV": {"Zn": -1.31, "Ge": 0.0}, "in_equilibrium_with": ["solid ZnS from the Materials Project", "solid Cu₅Ge₂S₇ (structure by analogy)"]}, "opposite_growth": {"chemical_potentials_from_elements_at_0_K_eV": {"Zn": -1.37, "Ge": 0.0}, "in_equilibrium_with": ["elemental Ge", "solid GeS₂ from the Materials Project", "solid Cu₅Ge₂S₇ (structure by analogy)"], "adds_to_formation_energy_eV": 0.06}, "unpaired_electrons": {"-1": 1, "-2": 0}}, "ground_state": {"method": "r²SCAN", "program": "our DFT code", "energy_above_hull_meV_per_atom": 0, "magnetic_order": "none"}, "notes_on_the_results": {"notes": ["Aligned by the mean electrostatic potential, HSE06's valence-band top lies 0.67 eV below r²SCAN's, and its conduction-band bottom 0.16 eV above r²SCAN's, whose gap is 0.80 eV with the supercell's settings. Unless it is said below, a deep level stays put while those edges move, so its depth changes by that edge's shift.", "The level (0/−1) isn't given: a further hole may well be held like the one before it, but this method can't show how deeply. It isn't known whether the defect can turn positive.", "At a charge of −2, it has 4 S at 2.32 Å, where Ge had 4 S at 2.26 Å. At a charge of −1, with one unpaired electron and 61% of the atoms' spin on six Cu and two S, it has 4 S at 2.32 Å, where Ge had 4 S at 2.26 Å.", "The following capture's numbers are only for information, and aren't settled, since its level may in truth be shallow. At a charge of −2 the defect can capture a hole from the valence-band top, which frees 1.06 eV. The atoms then move, by 0.5 amu^½ Å in mass-weighted distance, and give 0.06 eV to phonons, so the emission peaks at 1.00 eV. Of that relaxation, 0.04 eV is the correction for the cell's size, mostly for the ions' polarisation beyond it. The motion and its forces are only those within the cell. They relax too little within the cell for the phonons' energy to be told from noise, but by a classical estimate the band is 0.13 eV wide at half its height at 300 K. As it came, that energy is 33 meV, for a Huang–Rhys factor of 1.8, which is only for information. The two states' parabolas cross 4.3 eV up, which is the classical barrier to capture without light. Any error in HSE06's gap passes into these energies.", "These further numbers aren't settled. By r²SCAN's own states, at 0, −1 and −2, (0/−1) lies 0.04 eV inside the valence band. A carrier in a wide orbital is counted from its band edge there, and moves with it from r²SCAN to HSE06. The energy of a hole in a wide orbital depends on the cell. At its one k-point, the perfect crystal's highest filled level lies 0.30 eV below the valence-band top. At a charge of −1 the search for a trapped hole found one that is bound by 0.67 eV, but only 18% of it lies on its leading atom. The distortion that traps the hole costs 0.15 eV, so that its light would peak at 0.81 eV.", "These numbers aren't settled, and are only for information. With the Fermi level at the valence-band top, the formation energy came out at 1.82 eV or less at a charge of 0. A bound isn't a run's energy, but that of the next charge with a weakly bound carrier added.", "With the Fermi level less than 0.16 eV below the conduction-band bottom its energy is below zero, so it would form until it had pushed the Fermi level back.", "The depth of the level (−1/−2) is nearly all the valence-band top's move to HSE06's and the size correction, so it may in truth be shallow. Only the nearest neighbours are listed, so longer bonds may be left out.", "Another form of this crystal is 5 meV per atom lower, so this one may be unstable to a distortion that this supercell can't hold."]}, "run_times": {"this_property": ["Our DFT code, r²SCAN single point (8 atoms, 75 k-points): 4 s on 4 vCPUs (AMD EPYC).", "Our DFT code, HSE06 single point with band energies (8 atoms, 5×5×5 k-mesh, bands at 1 k-point): 28 s on 16 vCPUs (AMD EPYC).", "Our DFT code, r²SCAN single point with band energies (8 atoms, 147 k-points, bands at 4 k-points): 6 s on 4 vCPUs (AMD EPYC).", "Our DFT code, r²SCAN DFPT Γ-point phonons, permittivity and Born charges with their ground state (8 atoms, 245 k-points, 2,400-point non-uniform k-mesh for the field's response in a reduced basis): 9.8 min on 16 vCPUs (AMD EPYC).", "pydefect, finite-size charge corrections, 10 runs: 2 to 3 s each on 4 vCPUs (AMD EPYC), summing to 24 s.", "Its runs, timed or not, include those on the perfect crystal, and any on an element, but not those behind its hull of competing phases."]}}